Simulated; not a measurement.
{"formula": "Th2S3", "space_group": "Pnma", "property": "relaxed structure and ground state", "method": {"name": "HSEsol", "program": "dft", "in_general": "The crystal is relaxed with density functional theory in a plane-wave PAW code, using HSEsol, a hybrid of PBEsol with a quarter of exact exchange at short range, with spin. DFT starts from a learned potential's guess (PET-MAD or PET-OMat) where that lies near the starting structure, and from the starting structure too where the guess goes far. A few collinear magnetic orders are tried wherever a moment survives, and the relaxation keeps the starting symmetry unless such an order lowers it. All this is at 0 K, for perfectly ordered crystals, without zero-point energy, spin–orbit coupling, a Hubbard U or long-range dispersion forces. Here r²SCAN relaxes each crystal first and searches its magnetic orders. HSEsol then relaxes it again on a coarser k-mesh, and its energy is corrected to the usual mesh by the change that r²SCAN shows between the two. In HSE06, where we tested it, that leaves an error of about 2 meV per atom in an insulator, and up to 20 in a metal. Where both functionals give a crystal no moments and a gap of over 0.15 eV, and r²SCAN shows that the coarser mesh displaces its structure, that is corrected in the same way.", "caveats": ["HSEsol keeps HSE06's screening length, which HSE06's authors chose partly by its agreement with 13 solids' measured band gaps."]}, "notes": ["Thorium has no stable isotope, so this crystal is radioactive.", "HSEsol began from r²SCAN's result, and ran on a coarser k-mesh. Its energy is corrected to the usual mesh by the change that r²SCAN shows between the two, which in a metal leaves it uncertain by 5 to 20 meV per atom."], "values": {"volume_Å3_per_atom": 22.58, "density_g_per_cm3": 8.24, "formation_energy_eV_per_atom": -2.222, "band_gap_eV": 0.0, "magnetic_order": "none"}, "structure": {"cell": {"a": 10.754, "b": 3.896, "c": 10.777}, "sites": [["Th", "4c", 0.0183, 0.25, 0.1852], ["Th", "4c", 0.1974, 0.25, 0.5155], ["S", "4c", 0.1244, 0.25, 0.9447], ["S", "4c", 0.28, 0.25, 0.205], ["S", "4c", 0.447, 0.25, 0.8783]], "relaxed_in": "HSEsol", "starting_structure": "a calculated one from the Materials Project", "before_relaxation": {"space_group": "Pnma", "cell": {"a": 10.877, "b": 3.933, "c": 10.972}, "sites": [["Th", "4c", 0.0184, 0.25, 0.1841], ["Th", "4c", 0.1953, 0.25, 0.5145], ["S", "4c", 0.1241, 0.25, 0.9446], ["S", "4c", 0.2811, 0.25, 0.2023], ["S", "4c", 0.4469, 0.25, 0.8764]]}}, "notes_on_the_results": {"notes": ["Relaxed Th₂S₃: space group Pnma, 20 atoms in the primitive cell, 22.58 Å³ per atom, 8.24 g/cm³", "Neighbours: Th1 has 7 S at 2.82 to 2.88 Å and 2 Th at 3.90 Å. Th2 has 8 S (7 at 2.83 to 2.93 and 1 at 3.46 Å). S1 has 5 Th (1 at 2.83, 2 at 2.84 and 2 at 2.85 Å). S2 has 5 Th (2 at 2.82, 2 at 2.83 and 1 at 3.46 Å). S3 has 5 Th (2 at 2.88, 2 at 2.90 and 1 at 2.93 Å).", "Formation energy: −2.222 eV per atom, from fcc Th (space group Fm-3m) and orthorhombic S₈ (space group Fddd).", "Magnetism: no moments. r²SCAN gives moments, which didn't survive in HSEsol. Weak ones can be lost as a run starts, so that isn't certain.", "r²SCAN had relaxed the crystal to 23.48 Å³ per atom.", "Band gap (HSEsol): none, so it is a metal."]}, "run_times": {"this_calculation": ["r²SCAN single point, 3 runs (20 atoms): from 25 s (32 k-points) to 43 s (84 k-points, light settings) on 4 vCPUs, summing to 1.9 min.", "r²SCAN single point, 11 runs (20 atoms): from 15 s to 79 s (both of those: 84 k-points, spin-polarised, light settings) on 16 vCPUs, summing to 6.6 min.", "r²SCAN relaxation, 2 runs (20 atoms, 90 k-points, 6 steps): 19 s and 45 s (spin-polarised) on 16 vCPUs (AMD EPYC).", "r²SCAN single point (20 atoms, 84 k-points, spin-polarised, light settings): 2.4 min on 16 vCPUs (Intel Xeon).", "HSEsol single point, 3 runs (20 atoms, 32 k-points): from 3.4 min to 5.6 min (spin-polarised) on 32 vCPUs (AMD EPYC), summing to 14 min.", "HSEsol relaxation (20 atoms, 32 k-points, 7 steps): 6.7 min on 32 vCPUs (AMD EPYC).", "Together these used 14 vCPU-hours."]}}